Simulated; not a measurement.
{"material": "amorphous SiO₂/largely crystalline HfO₂ with an oxide layer of 50% Nb and 50% Y", "family": "dipole layers between amorphous silica and largely crystalline hafnia", "design": {"dopant": "Nb", "codopant": "Y", "share": 50}, "added_cations_1e14_per_cm2": {"Nb": 3.63, "Y": 3.63}, "method": "Learned potentials made this structure. NEP89 quenched the two films, and PET-MAD relaxed them, and then, with every mass set to 25 u, melted the middle of the stack at 5000 K, held it at 3200 K for 4.5 ps, cooled it to 1400 K in 9 ps and then to 100 K, and relaxed it. r²SCAN at 500 eV (PAW, Γ point, dipole correction) then relaxed it for up to 12 steps, towards 0.12 eV/Å. Atoms tagged 0 stayed where the potentials put them, and those tagged 2 moved as one body. The undoped stacks' and crystalline oxides' values were calculated beforehand in the DFT code, with the same PAW files. A threshold shift is the vacuum step of a blank, which is the same stack with a layer of HfO₂, less this stack's.", "check_against_measurements": "This method missed its check: for six elements, differences between mean shifts were 0.32 V off, where 0.25 was allowed and predicting no change gives 0.44. That supports a large change's direction, and not its size. The other quantities are unchecked. No measured shift was compared for Nb. Measured with Y alone, in other stacks: −0.14 V for 0.1 nm of its oxide, and −0.22 V for 0.7 nm (Zheng et al., IEEE Transactions on Electron Devices, 2022).", "limits": "There is no silicon channel, gate metal or fixed charge, and the layer was put at the interface by hand. The potentials have no explicit long-range electrostatics. PET-MAD's energies favour large dipoles more than r²SCAN's do, so it probably exaggerates differences between layers. The slab's free faces can set its gap. The melt's height is fixed by an assumed volume for each oxide, which the added thickness mostly repeats.", "note": "This is one small glass. Its step scatters from glass to glass by 0.6 to 1.2 V, depending on the layer, so only the mean of many is a prediction. A state's shares are as the DFT code divides it among the atoms, and another division would give other shares.", "zero_of_the_shifts": "The blank only adds HfO₂ to HfO₂, which should shift nothing, yet its vacuum step lies 0.26 ± 0.05 V from that of the stack with no layer, for an unknown cause. So the zero of these shifts is unsure by about that much, and those from the blank were mostly more negative than the measured ones. This layer's mean shift is negative from the blank and positive from the stack with no layer, so the calculation doesn't show which way it moves a threshold.", "threshold_shift_of_all_cells_V": {"mean": -0.158, "standard_error": 0.061, "cells": 126, "mean_from_the_stack_with_no_layer": 0.104}, "r2SCAN": {"vacuum_step_hafnia_less_silica_eV": -0.97, "slab_gap_eV": 3.453, "highest_filled_state_shares": {"Si": 0.0, "O": 0.95, "Hf": 0.05, "Y": 0.0, "Nb": 0.0}, "lowest_empty_state_shares": {"Si": 0.0, "O": 0.33, "Hf": 0.05, "Y": 0.01, "Nb": 0.61}, "threshold_shift_V": -0.191, "largest_force_left_eV_per_angstrom": 0.099, "dopants": {"Nb": {"effective_coordination_number": 4.54, "oxygen_bond_angstrom": 1.918, "share_of_its_oxygens_on_Si": 0.17, "share_of_its_oxygens_on_Hf": 0.61}, "Y": {"effective_coordination_number": 5.5, "oxygen_bond_angstrom": 2.28, "share_of_its_oxygens_on_Si": 0.23, "share_of_its_oxygens_on_Hf": 0.68}}, "Si_O_Si_bridges": 44, "oxygens_on_one_Si": 8, "O_O_bonds": 0}, "structure_from_the_learned_potentials": {"cell_angstrom": [10.5, 10.5, 30.0], "elements": "Si Si O O Si O Si O Si Si O O O O O O Si O O Si O O Si O O O O O Si O O O O Si O O Si Si O O Si O Si Si O O Si Si O O O O O O Si O O O O O O O Si O O Si O Si Si O O Si O O O O O O Hf O Hf O O O Hf O O O O O O O Hf O O Hf O O O Hf O Hf Hf Hf Hf O Hf O Hf Hf O Hf O O O O O Hf O O Hf Hf O O Hf Hf O O O O O O O O O Hf Hf O O O Hf O Hf Hf O Y O O Nb O O Nb O Y O O Y O Nb O O O O Nb O O O Y", "tags": "010100001110000111011110010011111110011000011100010101100011100111101110222111122111211111221222111121221221211221212112212121111211122211211112111111111111111111111111", "positions_angstrom": [[4.026, 0.804, 6.282], [7.198, 3.369, 12.246], [7.85, 9.579, 5.436], [7.681, 6.593, 10.341], [6.425, 9.243, 6.193], [7.815, 1.216, 8.65], [9.622, 6.257, 6.111], [5.628, 2.714, 8.929], [7.25, 6.475, 11.948], [5.072, 1.405, 12.05], [1.485, 5.877, 11.711], [0.784, 2.546, 5.591], [5.471, 4.987, 5.642], [0.204, 5.222, 5.41], [9.85, 6.064, 7.73], [5.484, 7.732, 9.534], [6.808, 1.94, 9.752], [1.375, 10.054, 9.621], [6.724, 6.075, 7.703], [6.451, 6.433, 9.265], [10.401, 4.613, 10.006], [3.573, 3.884, 10.341], [0.515, 4.564, 11.544], [9.876, 7.841, 5.764], [8.093, 5.905, 5.601], [3.255, 8.977, 14.02], [2.8, 4.302, 5.53], [1.184, 4.244, 7.603], [4.764, 7.838, 11.005], [6.011, 0.92, 10.767], [1.618, 6.326, 9.079], [2.234, 1.972, 9.408], [5.805, 8.666, 14.252], [4.712, 4.025, 9.212], [5.666, 5.143, 9.824], [3.598, 0.368, 7.815], [8.024, 10.09, 8.559], [1.723, 6.988, 10.552], [10.02, 4.78, 12.789], [4.524, 2.376, 6.126], [1.084, 0.961, 5.894], [5.212, 10.276, 5.809], [9.383, 9.387, 6.006], [2.65, 2.643, 10.808], [3.514, 1.572, 11.643], [4.741, 9.237, 11.788], [1.238, 4.073, 5.992], [2.177, 0.593, 8.604], [4.113, 4.438, 7.783], [10.169, 2.347, 15.6], [6.049, 7.687, 5.795], [3.206, 7.516, 10.772], [2.629, 0.649, 5.413], [8.923, 9.686, 9.942], [0.044, 10.061, 13.501], [6.734, 9.429, 7.796], [9.28, 9.691, 7.611], [1.032, 0.646, 7.482], [7.669, 2.919, 10.738], [5.136, 0.529, 13.409], [0.439, 7.979, 10.7], [10.432, 10.447, 5.312], [4.257, 4.004, 6.225], [1.387, 3.193, 11.652], [1.11, 0.602, 14.128], [0.023, 9.53, 10.432], [0.039, 10.224, 11.9], [0.467, 5.274, 8.624], [4.675, 9.423, 13.434], [9.096, 0.008, 14.118], [3.419, 1.543, 15.284], [6.55, 6.152, 6.108], [5.478, 9.789, 23.876], [7.944, 8.37, 22.533], [2.929, 9.913, 23.989], [1.864, 3.176, 16.634], [3.384, 6.574, 16.813], [0.105, 1.16, 21.946], [2.398, 3.031, 18.661], [10.452, 9.94, 24.032], [9.78, 1.366, 23.679], [1.904, 8.202, 18.08], [4.029, 9.922, 19.824], [3.576, 4.801, 18.51], [9.547, 4.703, 23.546], [6.305, 1.28, 18.221], [9.194, 9.992, 19.791], [0.156, 8.292, 21.964], [7.184, 0.463, 15.746], [0.23, 4.731, 21.907], [3.04, 6.57, 23.917], [7.968, 4.518, 22.362], [5.085, 1.24, 19.864], [0.544, 3.029, 23.825], [8.413, 6.396, 24.007], [6.7, 9.974, 22.306], [5.766, 9.128, 17.892], [5.778, 3.855, 17.884], [5.374, 5.132, 21.814], [5.46, 8.259, 19.599], [5.508, 1.314, 22.07], [7.59, 10.042, 18.253], [4.183, 8.252, 23.427], [1.873, 3.025, 22.3], [7.703, 2.937, 18.45], [2.696, 8.279, 22.013], [1.585, 9.976, 22.382], [3.678, 1.412, 18.164], [4.235, 1.066, 23.68], [10.272, 1.256, 19.767], [1.1, 6.572, 20.285], [9.605, 8.045, 23.584], [0.353, 6.456, 23.888], [5.537, 8.155, 21.743], [2.774, 4.817, 22.072], [6.058, 6.224, 18.978], [5.761, 1.756, 24.688], [5.196, 4.505, 19.863], [6.515, 3.014, 20.15], [8.631, 2.976, 24.388], [6.909, 6.344, 22.489], [9.99, 4.989, 19.903], [8.019, 0.886, 22.958], [1.04, 4.836, 18.444], [4.303, 4.953, 23.581], [7.888, 6.744, 17.671], [7.639, 8.1, 19.326], [8.31, 8.638, 16.922], [6.374, 6.378, 16.311], [3.46, 3.03, 23.75], [9.836, 6.905, 18.5], [9.001, 6.186, 15.563], [4.713, 4.102, 15.53], [5.532, 6.782, 23.863], [2.713, 1.161, 22.158], [1.667, 6.48, 22.318], [10.002, 6.481, 13.91], [6.542, 10.208, 20.288], [5.992, 4.309, 24.367], [1.282, 10.139, 20.254], [2.418, 10.165, 18.61], [8.788, 6.37, 20.899], [9.606, 8.035, 20.094], [6.821, 2.823, 23.448], [0.218, 8.498, 14.051], [7.737, 8.825, 14.827], [8.036, 2.579, 13.409], [1.272, 2.852, 20.306], [8.442, 1.781, 15.069], [7.31, 4.939, 12.449], [5.66, 2.878, 12.429], [1.722, 1.368, 15.784], [8.245, 7.318, 12.938], [0.062, 4.567, 16.421], [1.946, 10.128, 16.536], [8.667, 4.763, 18.099], [2.144, 8.055, 15.531], [1.116, 1.306, 18.253], [4.924, 5.337, 16.794], [5.669, 6.889, 11.983], [7.54, 2.942, 16.231], [1.066, 6.078, 15.125], [8.849, 1.286, 18.147], [2.371, 6.504, 18.722], [3.906, 2.927, 20.21], [9.232, 3.072, 19.932], [3.74, 7.028, 19.792], [5.32, 1.999, 16.291]]}, "structure_after_r2SCAN": {"cell_angstrom": [10.5, 10.5, 30.0], "elements": "Si Si O O Si O Si O Si Si O O O O O O Si O O Si O O Si O O O O O Si O O O O Si O O Si Si O O Si O Si Si O O Si Si O O O O O O Si O O O O O O O Si O O Si O Si Si O O Si O O O O O O Hf O Hf O O O Hf O O O O O O O Hf O O Hf O O O Hf O Hf Hf Hf Hf O Hf O Hf Hf O Hf O O O O O Hf O O Hf Hf O O Hf Hf O O O O O O O O O Hf Hf O O O Hf O Hf Hf O Y O O Nb O O Nb O Y O O Y O Nb O O O O Nb O O O Y", "tags": "010100001110000111011110010011111110011000011100010101100011100111101110222111122111211111221222111121221221211221212112212121111211122211211112111111111111111111111111", "positions_angstrom": [[4.026, 0.804, 6.282], [7.244, 3.454, 12.153], [7.85, 9.579, 5.436], [7.667, 6.646, 10.286], [6.425, 9.243, 6.193], [7.815, 1.216, 8.65], [9.622, 6.257, 6.111], [5.628, 2.714, 8.929], [7.237, 6.539, 11.886], [5.147, 1.477, 12.009], [1.463, 5.903, 11.698], [0.784, 2.546, 5.591], [5.471, 4.987, 5.642], [0.204, 5.222, 5.41], [9.85, 6.064, 7.73], [5.418, 7.706, 9.446], [6.847, 1.989, 9.723], [1.406, 9.963, 9.533], [6.724, 6.075, 7.703], [6.427, 6.435, 9.242], [10.422, 4.593, 9.998], [3.558, 3.888, 10.309], [0.534, 4.558, 11.531], [9.876, 7.841, 5.764], [8.093, 5.905, 5.601], [3.209, 9.103, 13.699], [2.8, 4.302, 5.53], [1.184, 4.244, 7.603], [4.749, 7.87, 10.927], [6.113, 0.974, 10.771], [1.622, 6.329, 9.07], [2.188, 1.941, 9.45], [5.717, 8.656, 14.141], [4.719, 4.027, 9.205], [5.671, 5.14, 9.825], [3.598, 0.368, 7.815], [8.024, 10.09, 8.559], [1.71, 7.012, 10.531], [10.011, 4.788, 12.742], [4.524, 2.376, 6.126], [1.084, 0.961, 5.894], [5.212, 10.276, 5.809], [9.383, 9.387, 6.006], [2.668, 2.642, 10.812], [3.584, 1.598, 11.617], [4.829, 9.309, 11.621], [1.238, 4.073, 5.992], [2.177, 0.593, 8.604], [4.113, 4.438, 7.783], [10.303, 2.427, 15.327], [6.049, 7.687, 5.795], [3.178, 7.565, 10.778], [2.629, 0.649, 5.413], [8.904, 9.659, 9.923], [0.112, 10.125, 13.324], [6.734, 9.429, 7.796], [9.28, 9.691, 7.611], [1.032, 0.646, 7.482], [7.692, 3.046, 10.629], [5.253, 0.557, 13.33], [0.4, 7.969, 10.678], [10.432, 10.447, 5.312], [4.257, 4.004, 6.225], [1.428, 3.212, 11.676], [1.172, 0.667, 13.915], [0.027, 9.519, 10.341], [0.087, 10.318, 11.734], [0.467, 5.274, 8.624], [4.688, 9.484, 13.265], [9.156, 0.041, 13.932], [3.501, 1.696, 14.941], [6.55, 6.152, 6.108], [5.633, 9.858, 23.489], [8.099, 8.439, 22.146], [3.083, 9.982, 23.602], [2.0, 3.296, 16.308], [3.532, 6.651, 16.48], [0.247, 1.234, 21.559], [2.55, 3.121, 18.305], [10.606, 10.009, 23.645], [9.935, 1.435, 23.292], [2.057, 8.275, 17.749], [4.185, 9.988, 19.454], [3.712, 4.873, 18.142], [9.702, 4.772, 23.159], [6.444, 1.375, 17.897], [9.331, 10.083, 19.398], [0.304, 8.367, 21.577], [7.282, 0.517, 15.558], [0.388, 4.791, 21.522], [3.194, 6.639, 23.53], [8.123, 4.587, 21.975], [5.229, 1.316, 19.514], [0.698, 3.098, 23.438], [8.568, 6.465, 23.62], [6.854, 10.043, 21.919], [5.896, 9.197, 17.507], [5.906, 3.924, 17.54], [5.53, 5.203, 21.435], [5.612, 8.322, 19.213], [5.662, 1.383, 21.683], [7.719, 10.134, 17.876], [4.338, 8.321, 23.04], [2.028, 3.094, 21.913], [7.84, 3.013, 18.111], [2.85, 8.348, 21.626], [1.739, 10.045, 21.996], [3.829, 1.501, 17.811], [4.39, 1.135, 23.293], [10.425, 1.327, 19.369], [1.246, 6.643, 19.92], [9.76, 8.114, 23.197], [0.507, 6.525, 23.501], [5.683, 8.231, 21.356], [2.928, 4.886, 21.685], [6.187, 6.29, 18.56], [5.915, 1.825, 24.301], [5.327, 4.58, 19.496], [6.662, 3.11, 19.811], [8.785, 3.045, 24.001], [7.064, 6.413, 22.102], [10.123, 5.076, 19.546], [8.173, 0.955, 22.571], [1.182, 4.91, 18.11], [4.457, 5.022, 23.194], [8.05, 6.798, 17.293], [7.763, 8.171, 18.97], [8.477, 8.712, 16.592], [6.525, 6.48, 15.927], [3.614, 3.099, 23.363], [9.981, 6.976, 18.164], [9.114, 6.264, 15.368], [4.856, 4.19, 15.2], [5.686, 6.851, 23.476], [2.868, 1.23, 21.771], [1.821, 6.549, 21.932], [10.07, 6.587, 13.703], [6.685, 10.278, 19.904], [6.146, 4.378, 23.98], [1.424, 10.232, 19.868], [2.581, 10.228, 18.249], [8.924, 6.449, 20.555], [9.715, 8.122, 19.734], [6.975, 2.892, 23.061], [0.305, 8.564, 13.827], [7.688, 8.922, 14.595], [8.128, 2.59, 13.212], [1.424, 2.883, 19.925], [8.579, 1.813, 14.865], [7.331, 5.017, 12.416], [5.708, 2.958, 12.376], [1.843, 1.463, 15.527], [8.244, 7.415, 12.824], [0.184, 4.618, 16.102], [2.187, 10.189, 16.206], [8.807, 4.834, 17.768], [2.244, 8.112, 15.263], [1.268, 1.378, 17.822], [5.092, 5.434, 16.449], [5.65, 6.926, 11.913], [7.655, 3.034, 15.927], [1.154, 6.155, 14.853], [9.001, 1.372, 17.737], [2.52, 6.563, 18.369], [4.051, 3.014, 19.856], [9.393, 3.133, 19.556], [3.893, 7.059, 19.451], [5.417, 2.082, 15.97]]}, "run_times": ["melt and quench of 2 cells with the learned potential PET-MAD, 64 runs (168 atoms): 2,430 to 6,181 s each on 4 vCPUs (AMD EPYC, Intel Xeon).", "r²SCAN relaxation, 128 runs (168 atoms): 105 to 1,023 s each on 16 vCPUs (AMD EPYC, Intel Xeon).", "HSE06 single point, 4 runs (168 atoms): 433 to 1,474 s each on 16 vCPUs (AMD EPYC, Intel Xeon)."]}